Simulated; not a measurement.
{"formula": "Sc3Si2", "space_group": "P4/mbm", "property": "magnetic ground state among collinear orders", "method": {"name": "r²SCAN", "program": "dft", "known_error": "On metals with no moment on V to Ni or in an f shell in our tests, it told rightly whether a magnet has a net moment or is an antiferromagnet in 4 of 7, gave moments to 7 of 18 that have no magnetic order, and made weak magnets' moments several times too large. Its competing phases and elements may have used one too. Put on one zero, their energies agreed within 0.13 meV per atom in nine of ten, but about one magnetic run in fifty ended in another state."}, "notes": ["The moments are spins alone, and a site's is that within a sphere whose radius is about 0.4 of its atom's shortest bond.", "A label such as Sc1 counts that element's sites, in the structure's order.", "The polarisation is averaged over about 0.1 eV."], "caution": "Some of these results are doubtful; see the notes after them.", "values": {"magnetic_order": "ferromagnetic", "kind_of_order_is_decided_in_this_method": false, "net_moment_μB_per_formula_unit": 0.6, "magnetisation_T": 0.072, "site_moments_μB": {"Sc1": 0.14, "Sc2": 0.09}, "spin_polarisation_at_fermi_level_percent": 9, "list_of_orders": [{"order": "parallel spins", "energy_meV_per_magnetic_atom": 0}, {"order": "no moments", "energy_meV_per_magnetic_atom": 4.6}]}, "structure": {"cell": {"a": 7.011, "c": 3.944}, "sites": [["Sc", "2a", 0, 0, 0], ["Sc", "4h", 0.1745, 0.6745, 0.5], ["Si", "4g", 0.3781, 0.8781, 0]], "relaxed_in": "r²SCAN", "starting_structure": "a calculated one from the Open Quantum Materials Database"}, "ground_state": {"method": "r²SCAN", "program": "dft", "energy_above_hull_meV_per_atom": 54}, "notes_on_the_results": {"notes": ["By their coarse meshes of k-points, the list's energies can be several meV off.", "The magnetic order is undecided, since the lowest states are too close to rank with confidence. One of them has no moments, and the values are for another. DFT often gives a metal weak moments that the real one lacks, so this one's may not be real.", "This is the lowest state found from eight collinear starts. The list's distances and energies, per Sc, are from rougher runs with fewer k-points, on the structure relaxed from parallel spins. With the full k-points, and relaxed only where that promised a gain, the best other state lies 2.1 meV per Sc higher."]}}